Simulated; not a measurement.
{"formula": "KBiF6", "space_group": "Ia-3", "property": "dielectric response", "method": {"name": "r²SCAN perturbation theory, at 0 K", "program": "dft", "known_error": "In our tests of r²SCAN on salts of Pb or Bi, without spin–orbit coupling, no electronic permittivity under 10 was compared with a measurement."}, "notes": ["The indices and the reflectance, at normal incidence, hold well below the gap and above the vibrations, and the polarisability is by Clausius and Mossotti's relation.", "Tensors have x along a and y in the plane of a and b, and a Born tensor is that of the atom at its site's listed position, with a row for each direction of the field.", "The listed frequencies are harmonic, at Γ and transverse, with each degenerate set given once, and a negative one is imaginary. Stability away from Γ wasn't calculated.", "The remaining notes are on the crystal's structure and ground state.", "The gap of a halide in r²SCAN is typically 25 to 35% too narrow, by our tests."], "values": {"static_permittivity": null, "electronic_permittivity": 2.09, "ionic_permittivity": null, "refractive_index": 1.44, "principal_refractive_indices": [1.445, 1.445, 1.445], "birefringence": 0.0, "reflectance_below_the_gap": 0.033, "electronic_polarisability_Å3_per_formula_unit": 8.72, "static_permittivity_tensor": null, "electronic_permittivity_tensor": [[2.09, 0, 0], [0, 2.09, 0], [0, 0, 2.09]], "born_charges_e": [{"site": "K", "mean": 1.29, "tensor": [[1.29, -0.13, 0.02], [0.02, 1.29, -0.13], [-0.13, 0.02, 1.29]]}, {"site": "Bi", "mean": 3.77, "tensor": [[3.77, -0.1, 0], [0, 3.77, -0.1], [-0.1, 0, 3.77]]}, {"site": "F", "mean": -0.84, "tensor": [[-0.98, -0.27, 0.18], [-0.28, -0.83, 0.16], [0.19, 0.16, -0.72]]}], "infrared_active_frequencies_cm-1": [-27, 37, 77, 117, 124, 134, 152, 161, 186, 204, 241, 544, 551, 563], "permittivity_that_each_adds": null, "other_optical_frequencies_cm-1": [34, 44, 49, 60, 68, 76, 79, 89, 134, 149, 164, 201, 220, 222, 226, 231, 234, 245, 510, 515, 534, 561, 561, 562, 562], "highest_polar_longitudinal_frequency_cm-1": 589}, "structure": {"cell": {"a": 10.32}, "sites": [["K", "8a", 0, 0, 0], ["Bi", "8b", 0.25, 0.25, 0.25], ["F", "48e", 0.1014, 0.14, 0.3093]], "relaxed_in": "r²SCAN", "starting_structure": "a calculated one from the Materials Project"}, "ground_state": {"method": "r²SCAN", "program": "dft", "energy_above_hull_meV_per_atom": 0, "magnetic_order": "none"}, "notes_on_the_results": {"notes": ["The static permittivity is too unsure to count as a result. A vibration at Γ is imaginary, at 27i cm⁻¹, so in r²SCAN the crystal would distort, unless zero-point motion or heat holds it. The ions' response holds only at a minimum. Moving the atoms along the vibration at 27i cm⁻¹ would lower the space group to Iba2 or R3, or further, depending on how its components are combined. From the electrons and the real vibrations alone, the static permittivity would be 4.93. That leaves out a polar vibration that came out imaginary or at zero, so a real crystal's value may be far higher for a field along that vibration's dipole.", "The lowest optical vibration's kinetic energy is 42% K, 36% Bi and 22% F, and the highest one's 85% F and 15% Bi.", "The structure's symmetry forbids piezoelectricity."]}, "run_times": {"this_property": ["r²SCAN DFPT Γ-point phonons, permittivity and Born charges with their ground state (32 atoms, 3×3×3 k-mesh, further k-points of its own for the field's response): 88 s on 16 vCPUs (AMD EPYC)."]}}